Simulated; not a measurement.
{"formula": "CuV2S4", "space_group": "Fd-3m", "property": "relaxed structure and ground state", "method": {"name": "RPBE", "program": "dft", "in_general": "The crystal is relaxed with density functional theory in a plane-wave PAW code, using RPBE, a GGA functional, with spin. DFT starts from a learned potential's guess (PET-MAD or PET-OMat) where that lies near the starting structure, and from the starting structure too where the guess goes far. A few collinear magnetic orders are tried wherever a moment survives, and the relaxation keeps the starting symmetry unless such an order lowers it. All this is at 0 K, for perfectly ordered crystals, without zero-point energy, spin–orbit coupling, a Hubbard U or long-range dispersion forces.", "caveats": ["The ground state's runs didn't search the filling of the open d or f shell, so a state of lower energy, perhaps with a gap, may have been missed."]}, "caution": "Some of these results are doubtful; see the notes after them.", "structure": {"origin_choice": 2, "cell": {"a": 9.99}, "sites": [["Cu", "8a", 0.125, 0.125, 0.125], ["V", "16d", 0.5, 0.5, 0.5], ["S", "32e", 0.2567, 0.2567, 0.2567]], "relaxed_in": "RPBE", "starting_structure": "a calculated one from the Materials Project", "before_relaxation": {"space_group": "Fd-3m", "origin_choice": 2, "cell": {"a": 9.872}, "sites": [["Cu", "8a", 0.125, 0.125, 0.125], ["V", "16d", 0.5, 0.5, 0.5], ["S", "32e", 0.2561, 0.2561, 0.2561]]}}, "values": {"volume_Å3_per_atom": 17.8, "density_g_per_cm3": 3.91, "formation_energy_eV_per_atom": -0.704, "band_gap_eV": 0.0, "magnetic_order": "ferromagnetic", "net_spin_moment_μB_per_formula_unit": 3.0, "largest_atomic_spin_moment_μB": 1.45}, "notes_on_the_results": {"notes": ["Relaxed CuV₂S₄: space group Fd-3m, 14 atoms in the primitive cell, 17.80 Å³ per atom, 3.91 g/cm³", "Neighbours: Cu has 4 S at 2.28 Å [CuS₄ tetrahedron]. V has 6 S at 2.43 Å [VS₆ octahedron, angles 87 to 93°]. S has 1 Cu at 2.28 Å and 3 V at 2.43 Å. The shortest V–V distance is 3.53 Å.", "Formation energy: −0.704 eV per atom, from fcc Cu (space group Fm-3m), bcc V (space group Im-3m) and orthorhombic S₈ (space group Fddd).", "Magnetism: undecided, since the lowest states are too close to rank with confidence. One has opposed spins and no net moment, and the results here are for another, which is ferromagnetic, with a net moment of 3.00 μB per formula unit (μ₀M = 0.280 T). The moments within atomic spheres, whose radii are about 0.4 of each atom's shortest bond and so grow with it, are Cu −0.11, V 1.45, S −0.08 μB.", "This is the lowest state found from 14 collinear starts. On the structure relaxed from parallel spins, rougher runs with fewer k-points give the states these energies in meV per V, by the share of V–V pairs that are opposed: parallel, 0; 2/3 at 3.53 Å and 2/3 at 6.12 Å, +5.6; 2/3 at 3.53 Å and 1/3 at 6.12 Å, +15.1; 7/12 at 3.53 Å and half at 6.12 Å, +19.0. With each relaxed and with the full k-points, the best other state lies 1.1 meV per V higher. The list leaves out further states, from +22 up.", "The V ions lie on a symmetry axis with their d level partly filled. Uniform strains that split it led to no clearly lower state, but no run started from a Jahn–Teller distortion that alternates from ion to ion. So RPBE could have missed a gap that needs such a distortion, or an order of the orbitals or charges.", "Band gap (RPBE): none, or under 0.05 eV, as the valence and conduction bands touch or nearly do. The density of states at the Fermi level, averaged over about 0.1 eV, is 1.24 per eV per atom. Its spin polarisation is 100%, in favour of the majority spin. It is on the verge of being a half-metal, and isn't counted as one: the minority spin has a gap of 0.16 eV, with the Fermi level within 0.05 eV of its upper edge."]}, "run_times": {"this_calculation": ["RPBE single point, 17 runs: from 8 s (14 atoms, 5×5×5 k-mesh, light settings) to 74 s (28 atoms, 64 k-points, spin-polarised, light settings) on 4 vCPUs (Intel Xeon), summing to 6.0 min.", "RPBE single point, 2 runs (spin-polarised): 14 s (14 atoms, 7×7×7 k-mesh) and 58 s (28 atoms, 64 k-points, light settings) on 16 vCPUs.", "RPBE relaxation, 2 runs (14 atoms, 6×6×6 k-mesh, spin-polarised): 28 s (6 steps) and 34 s (5 steps) on 16 vCPUs.", "RPBE single point with band energies (14 atoms, 7×7×7 k-mesh, bands at 45 k-points, spin-polarised): 15 s on 16 vCPUs (Intel Xeon).", "RPBE single point with band energies, 2 runs (14 atoms, 7×7×7 k-mesh, bands at 2 k-points, spin-polarised): 25 s each on 4 vCPUs (Intel Xeon).", "Together these used 67 vCPU-minutes."]}}